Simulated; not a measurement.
{"formula": "Cs2KTlF6", "space_group": "C2/m", "property": "effective masses", "method": {"name": "r²SCAN without spin–orbit coupling or phonons, as the bare bands' conductivity masses, averaged over each edge's carriers at 300 K", "program": "The DFT code and BoltzTraP2 26.3.1", "known_error": "We have no test on bands as narrow as its holes', whose masses depend strongly on the functional, and whose real carriers often hop as small polarons, while in our tests the electrons' masses of 12 semiconductors were 8% off HSE06's."}, "notes": ["A carrier's mass is the harmonic mean over directions.", "The distance to the next band is the least at one k-point, among the states within 0.1 eV of the edge.", "Spin–orbit coupling on its heavy atoms can change the masses markedly.", "Coordinates of k are in the reciprocal axes of the conventional cell.", "The remaining notes are on the crystal's structure and ground state.", "The gap of a halide in r²SCAN is typically 25 to 35% too narrow, by our tests."], "values": {"electron_mass_mₑ": 0.89, "electron_masses_by_direction_mₑ": {"at 7° from the normal to the bc plane": 0.9, "across that direction": 0.89}, "electron_density_of_states_mass_mₑ": 0.85, "effective_density_of_conduction_states_at_300_K_per_cm3": 2e+19, "conduction_bottom_at": "Γ", "distance_to_the_next_conduction_band_eV": 3.76, "hole_mass_mₑ": 4.2, "hole_masses_by_direction_mₑ": {"at 11° from c": 4.1, "along b": 4.2, "at 11° from the normal to the bc plane": 4.3}, "hole_density_of_states_mass_mₑ": 18, "effective_density_of_valence_states_at_300_K_per_cm3": 1.9e+21, "valence_top_at": "zone-boundary point k = (0, 0, 0.5)", "distance_to_the_next_valence_band_eV": 0.0}, "structure": {"cell": {"a": 11.5, "b": 6.618, "c": 6.678, "beta": 125.38}, "sites": [["Cs", "4i", 0.2495, 0, 0.7488], ["K", "2a", 0, 0, 0], ["Tl", "2d", 0, 0.5, 0.5], ["F", "4i", 0.2701, 0, 0.2345], ["F", "8j", 0.0184, 0.2687, 0.2895]], "relaxed_in": "r²SCAN", "starting_structure": "a calculated one from the Alexandria database"}, "ground_state": {"method": "r²SCAN", "program": "dft", "energy_above_hull_meV_per_atom": 0, "magnetic_order": "none"}, "run_times": {"this_property": ["r²SCAN single point with band energies, 2 runs (10 atoms, 48 k-points): 11 s (bands at 1 k-point) and 28 s (bands at 80 k-points) on 4 vCPUs (Intel Xeon).", "r²SCAN single point with band energies, 4 runs (10 atoms, 48 k-points): from 10 s (bands at 320 k-points) to 13 s (bands at 295 k-points) on 16 vCPUs (Intel Xeon), summing to 46 s.", "BoltzTraP2, band interpolation and Boltzmann transport (10 atoms, 3 bands, 598 irreducible k-points): 8 s on 4 vCPUs (AMD EPYC).", "Together these used 15 vCPU-minutes."]}}